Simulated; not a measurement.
{"material": "amorphous SiO₂/largely crystalline HfO₂ with an oxide layer of 75% Gd and 25% Ge", "family": "dipole layers between amorphous silica and largely crystalline hafnia", "design": {"dopant": "Ge", "codopant": "Gd", "share": 75}, "added_cations_1e14_per_cm2": {"Gd": 5.44, "Ge": 1.81}, "method": "Learned potentials made this structure. NEP89 quenched the two films, and PET-MAD relaxed them, and then, with every mass set to 25 u, melted the middle of the stack at 5000 K, held it at 3200 K for 4.5 ps, cooled it to 1400 K in 9 ps and then to 100 K, and relaxed it. r²SCAN in VASP at 420 eV (PAW, Γ point, dipole correction) then relaxed it for up to 12 steps, towards 0.12 eV/Å. Atoms tagged 0 stayed where the potentials put them, and those tagged 2 moved as one body. A threshold shift is the vacuum step of a blank, which is the same stack with a layer of HfO₂, less this stack's. The learned potential is poor for open 4f shells, so it melted Y in place of Gd, and only the DFT relaxation tells the two apart. There Gd is trivalent, with its 4f electrons held in the core, so their levels are left out of the gap. Our DFT code has no PAW file of Eu, Gd or Yb with 4f in the core, so VASP calculated these cells. The undoped ones are our DFT code's.", "check_against_measurements": "This method missed its check: for six elements, differences between mean shifts were 0.32 V off, where 0.25 was allowed and predicting no change gives 0.44. That supports a large change's direction, and not its size. The other quantities are unchecked. Measured with Gd alone, in other stacks: about −0.35 V from a cap of unknown dose, though +0.11 V without the gate's silicon overlayer (Caraveo-Frescas et al., Applied Physics Letters, 2012). No measured shift was compared for Ge.", "limits": "There is no silicon channel, gate metal or fixed charge, and the layer was put at the interface by hand. The potentials have no explicit long-range electrostatics. PET-MAD's energies favour large dipoles more than r²SCAN's do, so it probably exaggerates differences between layers. The slab's free faces can set its gap. The melt's height is fixed by an assumed volume for each oxide, which the added thickness mostly repeats.", "note": "This is one small glass. Its step scatters from glass to glass by 0.6 to 1.2 V, depending on the layer, so only the mean of many is a prediction. A state's shares are of its weight inside VASP's PAW spheres, and another division would give other shares.", "zero_of_the_shifts": "The blank only adds HfO₂ to HfO₂, which should shift nothing, yet its vacuum step lies 0.26 ± 0.05 V from that of the stack with no layer, for an unknown cause. So the zero of these shifts is unsure by about that much, and those from the blank were mostly more negative than the measured ones.", "threshold_shift_of_all_cells_V": {"mean": -0.382, "standard_error": 0.074, "cells": 127, "mean_from_the_stack_with_no_layer": -0.122}, "r2SCAN": {"vacuum_step_hafnia_less_silica_eV": 0.046, "slab_gap_eV": 3.801, "highest_filled_state_shares": {"O": 0.94, "Si": 0.0, "Hf": 0.06, "Ge": 0.0, "Gd": 0.0}, "lowest_empty_state_shares": {"O": 0.39, "Si": 0.07, "Hf": 0.18, "Ge": 0.11, "Gd": 0.25}, "threshold_shift_V": -1.974, "largest_force_left_eV_per_angstrom": 0.109, "dopants": {"Gd": {"effective_coordination_number": 5.37, "oxygen_bond_angstrom": 2.299, "share_of_its_oxygens_on_Si": 0.38, "share_of_its_oxygens_on_Hf": 0.69}, "Ge": {"effective_coordination_number": 3.97, "oxygen_bond_angstrom": 1.759, "share_of_its_oxygens_on_Si": 0.38, "share_of_its_oxygens_on_Hf": 0.5}}, "Si_O_Si_bridges": 43, "oxygens_on_one_Si": 10, "O_O_bonds": 0}, "structure_from_the_learned_potentials": {"cell_angstrom": [10.5, 10.5, 29.0], "elements": "O O O O Si O O Si Si Si O O Si O O O O Si Si O O O O O Si Si O Si O O O O O Si Si Si O Si Si Si Si O O O O O O Si O O O O O O O O O O Si Si Si O O Si O O Si O O O Si O O O O O Hf O O Hf O O O O Hf O O O O O O O Hf O Hf O Hf O O Hf O O Hf Hf Hf Hf O Hf Hf O O Hf O O Hf O O O O O O Hf Hf O Hf O O O O O Hf Hf Hf O O Hf O Hf O O Hf O O O O Ge O O Ge O O O O O Gd O Gd Gd O O Gd O Gd O Gd", "tags": "101101000001100010010001011001010111111110001101100101011110111010010001211112222122122111112211122211121112211212122121211121121212222212211222111111111111111111111", "positions_angstrom": [[3.883, 6.987, 11.777], [8.428, 9.501, 7.445], [1.271, 2.392, 9.632], [2.437, 6.843, 14.837], [6.46, 1.243, 5.968], [8.974, 9.495, 11.887], [7.334, 5.438, 5.685], [0.918, 10.482, 6.483], [5.293, 10.36, 8.213], [8.407, 6.592, 6.144], [3.147, 2.494, 6.051], [8.115, 6.252, 11.904], [7.798, 9.882, 10.917], [2.041, 4.934, 6.022], [6.105, 4.55, 7.935], [6.341, 0.931, 7.561], [5.023, 10.47, 9.781], [0.314, 2.493, 8.295], [7.405, 8.448, 8.14], [2.562, 8.66, 10.005], [0.814, 1.424, 7.205], [8.409, 8.034, 5.313], [5.873, 8.886, 7.752], [3.956, 4.618, 15.825], [0.693, 5.272, 6.889], [5.044, 10.456, 11.357], [4.608, 1.426, 11.991], [3.574, 0.929, 6.097], [9.287, 2.164, 8.688], [5.211, 2.936, 10.018], [3.861, 0.274, 7.572], [3.847, 9.593, 12.051], [2.281, 0.068, 5.584], [1.101, 9.085, 9.303], [1.529, 8.064, 14.243], [8.86, 4.938, 11.44], [4.673, 5.462, 9.877], [0.726, 6.237, 9.708], [8.703, 2.207, 10.224], [8.825, 4.681, 14.511], [2.956, 8.305, 11.553], [7.872, 6.982, 7.636], [10.147, 10.115, 5.534], [5.003, 0.852, 5.298], [6.428, 9.843, 11.871], [0.232, 7.795, 9.802], [0.218, 3.897, 7.554], [4.962, 3.018, 11.634], [1.664, 1.299, 12.233], [9.927, 5.966, 6.118], [1.153, 6.205, 8.117], [8.626, 6.221, 14.862], [7.592, 0.254, 5.308], [1.745, 8.204, 12.617], [3.555, 4.084, 8.062], [7.723, 0.931, 10.358], [2.05, 5.763, 10.541], [3.801, 4.159, 11.892], [0.874, 1.337, 10.848], [6.264, 4.364, 6.303], [3.574, 5.57, 11.043], [0.664, 10.421, 10.092], [10.087, 5.299, 10.389], [4.898, 4.13, 8.976], [8.143, 3.677, 10.642], [6.743, 2.852, 5.854], [3.355, 4.049, 6.436], [9.316, 4.257, 12.958], [0.94, 9.397, 7.687], [4.732, 4.597, 5.748], [8.635, 9.6, 5.836], [7.564, 8.783, 9.726], [4.488, 9.666, 21.886], [3.536, 4.033, 20.043], [5.046, 7.056, 16.389], [0.668, 4.846, 19.275], [4.963, 2.428, 19.68], [7.256, 0.92, 23.646], [1.959, 9.664, 21.68], [0.716, 2.666, 23.268], [7.256, 7.922, 23.658], [7.351, 7.879, 17.794], [7.256, 4.415, 23.652], [4.813, 4.42, 23.694], [10.238, 4.549, 17.434], [4.813, 7.914, 23.697], [4.492, 2.668, 21.881], [4.623, 9.076, 17.891], [3.047, 1.333, 19.919], [7.711, 8.663, 15.197], [0.074, 1.015, 15.579], [6.248, 3.272, 12.565], [5.961, 2.667, 23.275], [9.735, 9.666, 21.889], [1.108, 10.122, 16.591], [1.576, 9.142, 18.339], [1.733, 3.114, 19.516], [4.814, 0.919, 23.697], [7.208, 6.175, 21.697], [5.96, 9.666, 23.278], [0.143, 6.54, 17.255], [5.833, 5.542, 18.723], [3.193, 2.807, 16.349], [0.711, 6.167, 23.271], [8.665, 2.596, 19.508], [7.004, 9.657, 19.447], [8.302, 0.694, 20.011], [3.373, 7.916, 22.166], [5.956, 6.167, 23.278], [8.354, 5.527, 17.595], [2.302, 2.214, 14.661], [8.62, 7.918, 22.179], [2.709, 0.732, 17.226], [7.206, 9.668, 21.693], [4.687, 7.186, 18.675], [4.49, 6.168, 21.878], [10.069, 4.42, 23.699], [8.549, 4.562, 20.092], [2.01, 7.92, 23.644], [5.378, 0.417, 19.706], [9.736, 6.17, 21.885], [7.587, 6.368, 19.5], [3.256, 10.049, 18.979], [9.73, 9.388, 16.967], [3.376, 4.418, 22.163], [2.907, 6.434, 17.782], [0.094, 2.098, 19.25], [1.963, 2.669, 21.68], [3.274, 7.996, 19.951], [2.01, 4.414, 23.637], [8.936, 7.528, 16.557], [3.378, 0.917, 22.163], [8.624, 4.419, 22.178], [10.07, 0.918, 23.697], [9.739, 2.67, 21.885], [0.715, 9.664, 23.27], [8.693, 7.948, 20.039], [8.627, 0.918, 22.175], [2.01, 0.914, 23.634], [1.645, 3.464, 17.381], [5.983, 8.988, 16.254], [1.96, 6.173, 21.684], [10.067, 7.915, 23.702], [7.212, 2.672, 21.691], [9.904, 1.923, 11.336], [6.583, 2.574, 14.165], [10.071, 4.024, 15.337], [6.724, 2.938, 19.008], [3.488, 6.256, 16.11], [6.053, 7.889, 19.972], [5.07, 2.172, 14.924], [4.971, 9.832, 14.884], [2.078, 9.459, 14.931], [6.92, 10.418, 17.447], [8.552, 0.792, 16.346], [8.755, 2.86, 17.465], [6.471, 4.118, 17.213], [1.293, 7.008, 19.243], [10.464, 7.97, 14.527], [7.956, 1.524, 14.329], [8.607, 7.912, 13.28], [4.598, 2.769, 17.758], [3.538, 0.559, 13.957], [7.341, 4.032, 14.955], [0.282, 2.263, 13.851]]}, "structure_after_r2SCAN": {"cell_angstrom": [10.5, 10.5, 29.0], "elements": "O O O O Si O O Si Si Si O O Si O O O O Si Si O O O O O Si Si O Si O O O O O Si Si Si O Si Si Si Si O O O O O O Si O O O O O O O O O O Si Si Si O O Si O O Si O O O Si O O O O O Hf O O Hf O O O O Hf O O O O O O O Hf O Hf O Hf O O Hf O O Hf Hf Hf Hf O Hf Hf O O Hf O O Hf O O O O O O Hf Hf O Hf O O O O O Hf Hf Hf O O Hf O Hf O O Hf O O O O Ge O O Ge O O O O O Gd O Gd Gd O O Gd O Gd O Gd", "tags": "101101000001100010010001011001010111111110001101100101011110111010010001211112222122122111112211122211121112211212122121211121121212222212211222111111111111111111111", "positions_angstrom": [[3.803, 6.979, 11.759], [8.428, 9.501, 7.445], [1.257, 2.406, 9.63], [2.132, 6.928, 14.663], [6.46, 1.243, 5.968], [9.014, 9.663, 11.754], [7.334, 5.438, 5.685], [0.918, 10.482, 6.483], [5.293, 10.36, 8.213], [8.407, 6.592, 6.144], [3.147, 2.494, 6.051], [7.929, 6.371, 11.661], [7.781, 9.988, 10.84], [2.041, 4.934, 6.022], [6.105, 4.55, 7.935], [6.341, 0.931, 7.561], [5.04, 10.446, 9.784], [0.314, 2.493, 8.295], [7.405, 8.448, 8.14], [2.542, 8.657, 9.94], [0.814, 1.424, 7.205], [8.409, 8.034, 5.313], [5.873, 8.886, 7.752], [3.814, 4.884, 15.726], [0.693, 5.272, 6.889], [5.025, 10.431, 11.374], [4.561, 1.415, 11.946], [3.574, 0.929, 6.097], [9.287, 2.164, 8.688], [5.16, 2.897, 9.962], [3.861, 0.274, 7.572], [3.805, 9.579, 12.01], [2.281, 0.068, 5.584], [1.074, 9.095, 9.294], [1.279, 8.185, 14.058], [8.698, 5.047, 11.289], [4.648, 5.452, 9.886], [0.681, 6.252, 9.693], [8.627, 2.278, 10.176], [8.612, 4.886, 14.354], [2.905, 8.315, 11.503], [7.872, 6.982, 7.636], [10.147, 10.115, 5.534], [5.003, 0.852, 5.298], [6.442, 9.832, 11.849], [0.191, 7.81, 9.772], [0.218, 3.897, 7.554], [4.883, 2.998, 11.568], [1.576, 1.293, 12.195], [9.927, 5.966, 6.118], [1.153, 6.205, 8.117], [8.407, 6.425, 14.675], [7.592, 0.254, 5.308], [1.608, 8.267, 12.452], [3.555, 4.084, 8.062], [7.614, 1.026, 10.298], [1.986, 5.746, 10.528], [3.701, 4.114, 11.826], [0.798, 1.344, 10.818], [6.264, 4.364, 6.303], [3.512, 5.556, 11.028], [0.612, 10.444, 10.037], [10.005, 5.333, 10.317], [4.898, 4.13, 8.976], [8.038, 3.748, 10.5], [6.743, 2.852, 5.854], [3.355, 4.049, 6.436], [9.112, 4.416, 12.816], [0.94, 9.397, 7.687], [4.732, 4.597, 5.748], [8.635, 9.6, 5.836], [7.552, 8.833, 9.705], [4.155, 10.072, 21.639], [3.229, 4.419, 19.816], [4.781, 7.371, 16.164], [0.392, 5.173, 19.072], [4.715, 2.78, 19.5], [6.924, 1.325, 23.399], [1.626, 10.07, 21.433], [0.384, 3.072, 23.021], [6.924, 8.328, 23.41], [7.065, 8.186, 17.577], [6.923, 4.821, 23.405], [4.48, 4.826, 23.447], [10.0, 4.872, 17.252], [4.48, 8.32, 23.45], [4.159, 3.074, 21.634], [4.344, 9.402, 17.635], [2.766, 1.7, 19.681], [7.443, 8.814, 15.015], [-0.061, 1.249, 15.438], [6.182, 3.31, 12.443], [5.629, 3.073, 23.028], [9.402, 10.071, 21.642], [0.881, 10.278, 16.377], [1.328, 9.514, 18.166], [1.474, 3.449, 19.297], [4.482, 1.324, 23.45], [6.875, 6.581, 21.45], [5.627, 10.072, 23.031], [-0.1, 6.849, 17.043], [5.552, 5.917, 18.528], [2.935, 3.076, 16.176], [0.378, 6.573, 23.024], [8.378, 3.007, 19.33], [6.74, 10.011, 19.246], [7.998, 1.091, 19.76], [3.041, 8.322, 21.919], [5.623, 6.573, 23.031], [8.109, 5.902, 17.393], [2.114, 2.602, 14.431], [8.288, 8.324, 21.932], [2.493, 0.997, 16.899], [6.873, 10.074, 21.446], [4.397, 7.555, 18.482], [4.158, 6.574, 21.631], [9.736, 4.826, 23.452], [8.226, 4.959, 19.868], [1.677, 8.326, 23.397], [5.081, 0.772, 19.445], [9.404, 6.576, 21.638], [7.284, 6.747, 19.265], [3.035, 10.418, 18.739], [9.498, 9.626, 16.763], [3.044, 4.824, 21.916], [2.64, 6.766, 17.593], [-0.202, 2.492, 19.026], [1.63, 3.075, 21.433], [3.009, 8.392, 19.73], [1.677, 4.819, 23.39], [8.661, 7.777, 16.369], [3.046, 1.323, 21.916], [8.292, 4.824, 21.93], [9.737, 1.324, 23.45], [9.406, 3.076, 21.638], [0.382, 10.07, 23.023], [8.367, 8.358, 19.808], [8.294, 1.324, 21.928], [1.677, 1.32, 23.387], [1.405, 3.789, 17.173], [5.769, 9.275, 16.062], [1.628, 6.579, 21.437], [9.735, 8.321, 23.454], [6.879, 3.078, 21.444], [9.833, 1.997, 11.282], [6.405, 2.731, 14.106], [9.866, 4.267, 15.183], [6.449, 3.274, 18.757], [3.249, 6.507, 15.947], [5.76, 8.276, 19.734], [4.86, 2.456, 14.84], [4.878, 10.134, 14.625], [1.878, 9.55, 14.768], [6.679, 10.705, 17.248], [8.417, 1.165, 16.364], [8.52, 3.28, 17.306], [6.103, 4.486, 16.97], [0.994, 7.361, 19.081], [10.208, 8.173, 14.293], [7.789, 1.707, 14.301], [8.279, 8.094, 13.097], [4.282, 3.076, 17.618], [3.259, 0.757, 13.866], [7.129, 4.257, 14.78], [0.081, 2.503, 13.706]]}, "run_times": ["melt and quench of 2 cells with the learned potential PET-MAD, 64 runs (165 atoms): 3,140 to 6,475 s each on 4 vCPUs (AMD EPYC, Intel Xeon).", "r²SCAN relaxation in VASP, 128 runs (165 atoms): 1,196 to 7,557 s each on 16 vCPUs (AMD EPYC, Intel Xeon).", "HSE06 single point in VASP, 4 runs (165 atoms): 1,632 to 2,377 s each on 16 vCPUs (AMD EPYC)."]}